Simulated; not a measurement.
{"material": "amorphous SiO₂/largely crystalline HfO₂ with an oxide layer of 75% Lu and 25% Ca", "family": "dipole layers between amorphous silica and largely crystalline hafnia", "design": {"dopant": "Ca", "codopant": "Lu", "share": 75}, "added_cations_1e14_per_cm2": {"Ca": 1.81, "Lu": 5.44}, "method": "Learned potentials made this structure. NEP89 quenched the two films, and PET-MAD relaxed them, and then, with every mass set to 25 u, melted the middle of the stack at 5000 K, held it at 3200 K for 4.5 ps, cooled it to 1400 K in 9 ps and then to 100 K, and relaxed it. r²SCAN at 500 eV (PAW, Γ point, dipole correction) then relaxed it for up to 12 steps, towards 0.12 eV/Å. Atoms tagged 0 stayed where the potentials put them, and those tagged 2 moved as one body. The undoped stacks' and crystalline oxides' values were calculated beforehand in the DFT code, with the same PAW files. A threshold shift is the vacuum step of a blank, which is the same stack with a layer of HfO₂, less this stack's.", "check_against_measurements": "This method missed its check: for six elements, differences between mean shifts were 0.32 V off, where 0.25 was allowed and predicting no change gives 0.44. That supports a large change's direction, and not its size. The other quantities are unchecked. No measured shift was compared for Ca. No measured shift was compared for Lu.", "limits": "There is no silicon channel, gate metal or fixed charge, and the layer was put at the interface by hand. The potentials have no explicit long-range electrostatics. PET-MAD's energies favour large dipoles more than r²SCAN's do, so it probably exaggerates differences between layers. The slab's free faces can set its gap. The melt's height is fixed by an assumed volume for each oxide, which the added thickness mostly repeats.", "note": "This is one small glass. Its step scatters from glass to glass by 0.6 to 1.2 V, depending on the layer, so only the mean of many is a prediction. A state's shares are as the DFT code divides it among the atoms, and another division would give other shares.", "zero_of_the_shifts": "The blank only adds HfO₂ to HfO₂, which should shift nothing, yet its vacuum step lies 0.26 ± 0.05 V from that of the stack with no layer, for an unknown cause. So the zero of these shifts is unsure by about that much, and those from the blank were mostly more negative than the measured ones.", "threshold_shift_of_all_cells_V": {"mean": -0.442, "standard_error": 0.078, "cells": 128, "mean_from_the_stack_with_no_layer": -0.178}, "r2SCAN": {"vacuum_step_hafnia_less_silica_eV": -0.751, "slab_gap_eV": 4.194, "highest_filled_state_shares": {"Si": 0.0, "O": 0.93, "Hf": 0.04, "Lu": 0.02, "Ca": 0.0}, "lowest_empty_state_shares": {"Si": 0.0, "O": 0.39, "Hf": 0.6, "Lu": 0.0, "Ca": 0.0}, "threshold_shift_V": -1.224, "largest_force_left_eV_per_angstrom": 0.059, "dopants": {"Ca": {"effective_coordination_number": 4.78, "oxygen_bond_angstrom": 2.392, "share_of_its_oxygens_on_Si": 0.8, "share_of_its_oxygens_on_Hf": 0.3}, "Lu": {"effective_coordination_number": 4.8, "oxygen_bond_angstrom": 2.182, "share_of_its_oxygens_on_Si": 0.48, "share_of_its_oxygens_on_Hf": 0.56}}, "Si_O_Si_bridges": 40, "oxygens_on_one_Si": 16, "O_O_bonds": 0}, "structure_from_the_learned_potentials": {"cell_angstrom": [10.5, 10.5, 29.0], "elements": "Si Si O O O Si O Si Si O O Si O O Si O O O O O O Si O O Si Si Si Si O O O Si O O O O Si O Si O O O O O Si O O O Si O O Si O Si O O Si O O O Si O Si O O O O O Si O Si O O O O Hf O Hf O Hf O O Hf O Hf Hf O O Hf O O O Hf O Hf O Hf O O O Hf O Hf O Hf Hf O Hf O O O O O O O O O O O O Hf O O O O Hf Hf O O Hf O O O Hf Hf Hf O Hf O O Hf O O O O Lu O Lu O O Ca O Lu Lu O O O Ca O O Lu Lu O", "tags": "0110110001000111101101101011110110011101111111001001001110100000110001002121111122221222211212122111112211122121112121212212121212222122211122111111111111111111111", "positions_angstrom": [[5.265, 9.789, 6.238], [7.481, 5.804, 9.249], [3.256, 3.951, 12.775], [4.364, 3.748, 6.643], [8.484, 5.183, 10.376], [5.877, 1.488, 14.943], [2.082, 4.79, 7.294], [4.171, 7.804, 8.251], [0.012, 1.104, 6.965], [2.968, 8.932, 11.846], [4.382, 6.175, 7.971], [0.307, 8.926, 5.973], [2.952, 1.602, 7.448], [7.194, 9.378, 18.444], [9.725, 7.821, 11.249], [0.4, 9.5, 17.953], [7.398, 4.437, 17.901], [5.263, 8.869, 7.616], [0.087, 3.868, 11.376], [6.948, 9.597, 10.99], [6.665, 4.502, 8.764], [3.954, 7.736, 11.385], [1.813, 2.931, 9.184], [0.81, 10.486, 6.077], [6.781, 8.937, 15.412], [8.231, 9.89, 6.21], [0.01, 10.476, 12.866], [6.846, 8.044, 11.248], [5.628, 5.341, 13.062], [9.281, 0.875, 12.409], [0.596, 0.721, 8.463], [5.673, 6.227, 14.474], [6.171, 2.252, 16.357], [3.448, 6.298, 5.602], [4.139, 8.991, 5.312], [8.271, 7.526, 11.992], [2.872, 0.014, 11.452], [6.899, 2.497, 10.719], [2.056, 1.378, 8.781], [5.422, 7.852, 12.048], [9.418, 8.323, 9.763], [0.259, 10.426, 14.454], [6.661, 6.997, 9.987], [0.894, 6.777, 17.837], [10.078, 4.929, 10.323], [4.13, 0.854, 12.024], [1.498, 8.148, 5.182], [10.365, 4.466, 8.77], [7.546, 5.641, 16.762], [6.758, 9.815, 5.552], [2.825, 8.132, 7.393], [5.966, 3.363, 9.734], [8.307, 6.558, 8.063], [2.994, 7.885, 5.785], [4.02, 8.005, 9.806], [2.721, 0.393, 9.879], [4.389, 4.883, 12.09], [8.932, 0.849, 6.602], [10.452, 8.87, 12.249], [9.318, 9.075, 5.284], [3.603, 5.219, 6.863], [0.397, 2.699, 6.855], [4.455, 2.186, 7.25], [5.073, 0.924, 6.412], [4.928, 4.205, 10.714], [0.122, 6.412, 11.067], [5.297, 2.321, 8.649], [10.45, 8.149, 7.392], [1.056, 3.74, 7.963], [6.67, 7.578, 14.392], [9.045, 8.014, 8.221], [8.076, 9.159, 7.643], [2.071, 5.62, 23.758], [2.062, 6.997, 20.093], [9.067, 5.62, 23.754], [0.014, 4.283, 15.583], [9.104, 6.891, 19.553], [3.861, 5.824, 19.661], [2.181, 4.478, 20.031], [7.563, 0.397, 19.69], [9.06, 2.811, 23.814], [2.066, 0.37, 23.764], [0.318, 1.662, 23.392], [0.322, 0.408, 21.808], [8.93, 2.935, 18.49], [9.073, 9.499, 22.294], [9.072, 0.371, 23.766], [0.317, 3.134, 22.006], [3.819, 6.91, 23.39], [6.892, 2.212, 19.092], [6.507, 10.41, 14.722], [5.568, 8.06, 23.817], [7.303, 5.817, 19.714], [5.564, 0.37, 23.75], [2.011, 8.332, 18.602], [7.326, 0.403, 21.808], [2.07, 4.248, 22.287], [8.844, 4.455, 20.142], [1.961, 1.756, 20.002], [9.321, 1.845, 20.133], [5.549, 3.182, 17.998], [5.56, 7.082, 19.845], [9.064, 4.245, 22.288], [7.305, 5.656, 21.808], [0.324, 5.76, 19.614], [3.586, 0.531, 19.748], [9.064, 5.809, 16.294], [5.562, 4.25, 22.291], [2.071, 2.812, 23.815], [3.651, 7.158, 18.013], [2.069, 8.062, 23.816], [1.858, 3.996, 16.513], [3.626, 9.656, 18.275], [3.995, 2.023, 18.451], [7.323, 8.38, 22.005], [8.886, 0.788, 18.033], [5.564, 5.618, 23.769], [9.191, 9.668, 20.158], [3.807, 0.401, 21.803], [9.583, 4.88, 13.795], [5.57, 9.491, 22.287], [5.561, 2.81, 23.815], [5.579, 8.704, 16.431], [3.82, 8.376, 21.997], [0.154, 4.099, 18.446], [3.814, 1.661, 23.384], [2.112, 3.154, 18.388], [3.816, 3.124, 21.99], [5.586, 4.501, 20.024], [7.318, 6.909, 23.392], [0.322, 8.38, 21.995], [0.323, 5.657, 21.803], [7.311, 3.13, 21.996], [0.271, 0.542, 19.572], [0.322, 6.914, 23.386], [2.07, 9.498, 22.289], [3.823, 5.653, 21.806], [5.371, 8.548, 18.386], [1.95, 9.719, 20.163], [5.492, 10.08, 20.089], [7.314, 1.664, 23.386], [9.074, 8.06, 23.818], [9.386, 2.789, 16.365], [7.126, 6.853, 17.767], [1.546, 0.561, 12.284], [2.762, 2.049, 13.609], [3.429, 6.229, 11.742], [8.996, 8.402, 18.036], [0.931, 1.576, 17.786], [1.002, 3.155, 14.133], [8.696, 3.077, 12.658], [4.269, 1.476, 14.828], [10.143, 0.718, 16.338], [1.186, 4.957, 12.923], [1.131, 6.027, 14.831], [8.358, 8.826, 15.883], [6.501, 5.31, 15.58], [9.303, 7.104, 14.397], [6.617, 2.152, 13.639], [3.929, 4.571, 17.967], [2.712, 5.934, 16.341], [6.358, 0.865, 11.93], [4.179, 6.415, 14.945]]}, "structure_after_r2SCAN": {"cell_angstrom": [10.5, 10.5, 29.0], "elements": "Si Si O O O Si O Si Si O O Si O O Si O O O O O O Si O O Si Si Si Si O O O Si O O O O Si O Si O O O O O Si O O O Si O O Si O Si O O Si O O O Si O Si O O O O O Si O Si O O O O Hf O Hf O Hf O O Hf O Hf Hf O O Hf O O O Hf O Hf O Hf O O O Hf O Hf O Hf Hf O Hf O O O O O O O O O O O O Hf O O O O Hf Hf O O Hf O O O Hf Hf Hf O Hf O O Hf O O O O Lu O Lu O O Ca O Lu Lu O O O Ca O O Lu Lu O", "tags": "0110110001000111101101101011110110011101111111001001001110100000110001002121111122221222211212122111112211122121112121212212121212222122211122111111111111111111111", "positions_angstrom": [[5.265, 9.789, 6.238], [7.479, 5.801, 9.242], [3.241, 3.859, 12.748], [4.364, 3.748, 6.643], [8.468, 5.178, 10.371], [5.917, 1.251, 14.903], [2.082, 4.79, 7.294], [4.171, 7.804, 8.251], [0.012, 1.104, 6.965], [2.972, 8.89, 11.828], [4.382, 6.175, 7.971], [0.307, 8.926, 5.973], [2.952, 1.602, 7.448], [7.18, 9.005, 18.388], [9.726, 7.766, 11.234], [0.389, 9.075, 17.848], [7.376, 4.093, 17.81], [5.263, 8.869, 7.616], [0.031, 3.786, 11.337], [6.933, 9.555, 10.934], [6.665, 4.502, 8.764], [3.963, 7.692, 11.384], [1.818, 2.929, 9.183], [0.81, 10.486, 6.077], [6.789, 8.715, 15.353], [8.231, 9.89, 6.21], [0.052, 10.368, 12.811], [6.843, 8.011, 11.241], [5.629, 5.209, 12.973], [9.307, 0.752, 12.396], [0.596, 0.721, 8.463], [5.687, 6.006, 14.427], [6.228, 1.937, 16.34], [3.448, 6.298, 5.602], [4.139, 8.991, 5.312], [8.27, 7.501, 11.98], [2.869, -0.039, 11.405], [6.892, 2.51, 10.72], [2.056, 1.378, 8.781], [5.427, 7.819, 12.056], [9.422, 8.294, 9.758], [0.363, 10.236, 14.377], [6.642, 6.974, 9.98], [0.975, 6.299, 17.746], [10.05, 4.89, 10.321], [4.109, 0.814, 11.99], [1.498, 8.148, 5.182], [10.365, 4.466, 8.77], [7.509, 5.316, 16.695], [6.758, 9.815, 5.552], [2.825, 8.132, 7.393], [5.961, 3.363, 9.723], [8.307, 6.558, 8.063], [2.994, 7.885, 5.785], [4.034, 7.988, 9.806], [2.736, 0.357, 9.836], [4.35, 4.81, 12.042], [8.932, 0.849, 6.602], [10.514, 8.794, 12.184], [9.318, 9.075, 5.284], [3.603, 5.219, 6.863], [0.397, 2.699, 6.855], [4.455, 2.186, 7.25], [5.073, 0.924, 6.412], [4.856, 4.165, 10.643], [0.106, 6.347, 11.068], [5.297, 2.321, 8.649], [10.45, 8.149, 7.392], [1.056, 3.74, 7.963], [6.696, 7.339, 14.361], [9.045, 8.014, 8.221], [8.076, 9.159, 7.643], [2.048, 5.182, 23.656], [2.05, 6.606, 20.013], [9.043, 5.182, 23.653], [-0.006, 4.005, 15.559], [9.098, 6.473, 19.434], [3.848, 5.438, 19.582], [2.157, 4.07, 19.924], [7.539, 0.025, 19.614], [9.037, 2.372, 23.712], [2.042, -0.069, 23.662], [0.294, 1.223, 23.29], [0.298, -0.03, 21.706], [8.89, 2.552, 18.398], [9.05, 9.061, 22.193], [9.048, -0.067, 23.664], [0.294, 2.696, 21.904], [3.796, 6.472, 23.288], [6.877, 1.837, 19.032], [6.509, 10.175, 14.647], [5.545, 7.622, 23.715], [7.292, 5.434, 19.637], [5.541, -0.069, 23.649], [2.003, 7.936, 18.51], [7.303, -0.036, 21.706], [2.046, 3.809, 22.185], [8.822, 4.044, 20.039], [1.931, 1.356, 19.91], [9.313, 1.454, 20.041], [5.521, 2.828, 17.979], [5.545, 6.682, 19.789], [9.041, 3.807, 22.186], [7.281, 5.218, 21.706], [0.326, 5.342, 19.513], [3.556, 0.13, 19.652], [9.043, 5.543, 16.292], [5.538, 3.811, 22.189], [2.048, 2.374, 23.713], [3.676, 6.783, 17.937], [2.046, 7.624, 23.714], [1.871, 3.588, 16.39], [3.591, 9.268, 18.18], [3.983, 1.64, 18.385], [7.3, 7.942, 21.903], [8.853, 0.416, 17.955], [5.541, 5.18, 23.667], [9.175, 9.263, 20.047], [3.783, -0.038, 21.701], [9.552, 4.702, 13.793], [5.546, 9.053, 22.185], [5.538, 2.372, 23.713], [5.592, 8.483, 16.375], [3.796, 7.938, 21.896], [0.139, 3.699, 18.324], [3.79, 1.222, 23.282], [2.09, 2.742, 18.286], [3.792, 2.686, 21.888], [5.564, 4.087, 19.919], [7.295, 6.471, 23.29], [0.298, 7.942, 21.893], [0.3, 5.219, 21.701], [7.288, 2.692, 21.894], [0.251, 0.143, 19.484], [0.298, 6.475, 23.284], [2.047, 9.06, 22.187], [3.8, 5.215, 21.704], [5.364, 8.172, 18.312], [1.925, 9.312, 20.066], [5.455, 9.677, 19.988], [7.291, 1.225, 23.284], [9.05, 7.622, 23.716], [9.389, 2.454, 16.268], [7.039, 6.514, 17.69], [1.542, 0.506, 12.213], [2.77, 1.934, 13.613], [3.432, 6.181, 11.72], [8.969, 8.043, 17.984], [0.928, 1.165, 17.682], [0.936, 2.969, 14.017], [8.724, 2.919, 12.645], [4.308, 1.296, 14.782], [10.093, 0.355, 16.25], [1.154, 4.807, 12.906], [1.136, 5.763, 14.84], [8.374, 8.623, 15.821], [6.52, 5.017, 15.46], [9.274, 6.863, 14.4], [6.665, 1.957, 13.628], [3.908, 4.2, 17.879], [2.743, 5.557, 16.3], [6.319, 0.818, 11.861], [4.201, 6.186, 14.922]]}, "run_times": ["melt and quench of 2 cells with the learned potential PET-MAD, 64 runs (163 atoms): 2,431 to 6,362 s each on 4 vCPUs (AMD EPYC, Intel Xeon).", "r²SCAN relaxation, 128 runs (163 atoms): 152 to 1,458 s each on 16 vCPUs (AMD EPYC, Intel Xeon).", "HSE06 single point, 4 runs (163 atoms): 861 to 1,273 s each on 16 vCPUs (AMD EPYC, Intel Xeon)."]}